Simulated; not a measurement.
{"formula": "BaIrF6", "space_group": "R-3", "property": "magnetic ground state among collinear orders", "method": {"name": "r²SCAN", "program": "The DFT code, and the DFT code for spin–orbit coupling, in r²SCAN's locally collinear form", "known_error": "On insulators without a U in our tests, it told rightly whether a magnet has a net moment or is an antiferromagnet in 124 of 135, missed measured ordered moments by 0.4 μB on average, and gave an order to 9 of 22 that really have none."}, "notes": ["The moments are spins alone, and a site's is that within a sphere whose radius is about 0.4 of its atom's shortest bond. That holds only a third to three quarters of a 4d or 5d ion's spin.", "The values with spin–orbit coupling rest on a further run, with no atom moved and the spins started along c. All the others leave it out.", "The magnetic orders were compared without spin–orbit coupling, which is strong on Ir, and can change which is lowest."], "caution": "Some of these results are doubtful; see the notes after them.", "structure": {"cell": {"a": 7.387, "c": 7.267}, "sites": [["Ba", "3a", 0, 0, 0], ["Ir", "3b", 0, 0, 0.5], ["F", "18f", 0.068, 0.2318, 0.6664]], "relaxed_in": "r²SCAN", "starting_structure": "a measured one from the Crystallography Open Database"}, "values": {"magnetic_order": "ferromagnetic", "kind_of_order_is_decided_in_this_method": false, "net_moment_μB_per_formula_unit": 1.0, "magnetisation_T": 0.1, "site_moments_μB": {"Ir": 0.51, "F": [0.06, 0.0]}, "with_spin_orbit": {"sizes_of_spin_moments_μB": {"Ir": 0.06}, "net_spin_moment_μB_per_formula_unit": 0.11}, "without_it_on_the_same_k_points": {"sizes_of_spin_moments_μB": {"Ir": 0.52}, "net_spin_moment_μB_per_formula_unit": 1.0}, "list_of_orders": [{"order": "parallel spins", "energy_meV_per_magnetic_atom": 0}, {"order": "spins opposed in none of the Ir–Ir pairs at 4.79 Å, none at 4.94 Å and all at 4.98 Å", "energy_meV_per_magnetic_atom": 0.1}, {"order": "spins opposed in none of the Ir–Ir pairs at 4.79 Å, all at 4.94 Å and none at 4.98 Å", "energy_meV_per_magnetic_atom": 0.2}, {"order": "spins opposed in all of the Ir–Ir pairs at 4.79 Å, none at 4.94 Å and none at 4.98 Å", "energy_meV_per_magnetic_atom": 0.2}]}, "ground_state": {"method": "r²SCAN", "program": "The DFT code, and the DFT code for spin–orbit coupling, in r²SCAN's locally collinear form", "energy_above_hull_meV_per_atom": 0}, "notes_on_the_results": {"notes": ["By their coarse meshes of k-points, the list's energies can be several meV off.", "The runs in the list of orders may have filled the orbitals otherwise than the ground state, in which case their energies don't measure only the coupling of its spins.", "The lowest orders that were compared lie within 1 meV per magnetic atom of each other, so in this method the crystal would order only below about 10 K, if at all, unless other pairs of spins couple more strongly.", "Learned potentials relaxed some other structures of this formula and put them higher, and DFT didn't calculate them, so one may still be lower.", "The magnetic order is undecided, since the lowest states are too close to rank with confidence. One of them has opposed spins and no net moment, and the values are for another.", "This is the lowest state found from 14 collinear starts. The list's distances and energies, per Ir, are from rougher runs with fewer k-points, on one structure close to the final one. With the two compared states relaxed and with the full k-points, the best other state lies 0.1 meV per Ir higher. In the rougher runs, an opposed order at +0.2 meV per Ir has a gap in r²SCAN that is 0.08 eV wider than parallel spins'. The list leaves out further states, from +0.5 up.", "Parallel spins gain 153 meV per Ir on leaving the crystal's symmetry, under which the electrons share a degenerate level's orbitals equally. That comes from filling some of those orbitals rather than others, together with the distortion, and mostly from the filling if the atoms hardly move.", "A distortion to a lower symmetry strains the crystal by up to 2.4% and shifts atoms by up to 0.02 Å, which is averaged out in the structure that is given. Before that averaging, Ir has 6 F (4 at 1.93 and 2 at 1.98 Å).", "Without a U, the gap in r²SCAN of a compound with moments on an open d shell can be several times too narrow.", "The two runs' gaps are 0.80 eV with the coupling and 0.60 eV without it, and the gap that is given adds that change to the ground state's own. The spins' common axis was held where it started, and another may be lower in energy.", "With spin–orbit coupling, Ir's spin density can point many ways within each atom, and r²SCAN has no unique form for that. The run with it takes the locally collinear form, which follows the spin's direction at each point. The gap and Ir's spin can depend strongly on that choice, and on the code. The projected form, which is the DFT code's default and takes only the spin along one axis, tends to give narrower gaps, and the multicollinear form wider ones. None is known to be the most accurate.", "The integral of the spin density's size, whatever its direction, is 1.07 μB per formula unit with the coupling and 1.08 without it."]}}